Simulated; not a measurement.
{"formula": "La3HfAs4", "space_group": "Cmmm", "property": "Bader charges", "method": {"name": "r²SCAN+rVV10, with Bader's analysis of the density", "program": "our DFT code", "known_error": "In our tests on over 100 crystals, our DFT code's and VASP's mean charges of an element differed by 0.01 e in the median, and by about 0.3 e at most, in perchlorates, where our DFT code's match a calculation with all the electrons."}, "notes": ["A Bader charge is not an oxidation state: in a salt it's usually smaller, and in an alloy it also counts how the atoms share the space.", "Our own script averages the atoms' charges, and gives any maximum of the density on a bond between two like atoms of a non-metal or metalloid to those atoms.", "Electrons between the atoms, as in an electride, count as an atom's unless the density has a maximum there.", "The values leave out spin–orbit coupling."], "structure": {"cell": {"a": 8.465, "b": 11.891, "c": 4.196}, "sites": [["La", "2a", 0, 0, 0], ["La", "4f", 0.25, 0.25, 0.5], ["Hf", "2b", 0.5, 0, 0], ["As", "4h", 0.2747, 0, 0.5], ["As", "4i", 0, 0.2642, 0]], "relaxed_in": "r²SCAN+rVV10", "starting_structure": "a calculated one from the Alexandria database"}, "values": {"mean_charges_e": {"La": 1.59, "Hf": 1.84, "As": -1.65}, "mean_basin_volumes_Å3": {"La": 22.4, "Hf": 15.8, "As": 32.0}}, "ground_state": {"method": "r²SCAN+rVV10", "program": "our DFT code", "energy_above_hull_meV_per_atom": 55, "magnetic_order": "none"}, "run_times": {"this_property": ["Our DFT code, r²SCAN+rVV10 single point with Bader charges (8 atoms, 432 k-points): 11 s on 16 vCPUs (AMD EPYC)."]}}